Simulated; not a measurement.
{"material": "amorphous Ga₀.₇P₀.₃O₁.₈ on Si", "family": "amorphous insulators on silicon, germanium and other cubic channels", "design": {"channel": "Si", "host": "Ga", "guest": "P", "share": 0.3, "nitrogen": 0}, "what": "one cell of amorphous Ga₀.₇P₀.₃O₁.₈", "formula": "Ga28O72P12", "method": "Quenched from the melt with the learned potential PET-MAD, which also gave the vibrations, and relaxed with its cell in r²SCAN (our DFT code). The gap with vibrations is from one snapshot, so its difference from the gap at rest is noisy. A gap is at Γ. It passes over one filled level for every 20 anions, and up to as many empty ones that are spread over fewer than ten atoms. The optical permittivity is from r²SCAN in VASP.", "check_against_measurements": {"summary": "This method failed its check, against internal photoemission from one group on 12 channels and photoemission from seven groups on silicon. Between channels, a change in the insulator's conduction edge over the channel's valence edge was 0.68 eV off (root mean square), where 0.5 was allowed and predicting no change gives 0.70. A change of insulator was 0.69 eV off for electrons, against 0.64, and 0.87 for holes, against 0.92. Without silica, both were about twice as far off as predicting no change. Against internal photoemission, the conduction edges of insulators other than silica lay 0.5 eV too low on silicon, on average, and 0.5 eV too high on germanium. Barriers for holes were 0.7 eV too high on average, and Al₂O₃'s and HfO₂'s on silicon 0.9 to 2.3 eV too high. Nine of the alloy channels weren't compared, SiGe among them. The channel's gap, which the barrier for electrons subtracts, is unchecked, as are the density, the permittivity and the bonds.", "properties": {}}, "caveats": ["By our own rule, a cell is partly crystallised if its cations' strongest Bragg peak is over half a perfect crystal's. Glassy ones have 0.15 to 0.4 of it, and some lie between.", "The hybrid's gaps of these glasses can miss those of real films by about 2 eV either way. Silica's is 9.9 eV against a measured 8.9 (Afanas'ev and Stesmans, 2000)."], "quench_ps": 13.8, "partly_crystallised": false, "density_g_cm3": 3.564, "optical_permittivity_zz": 2.597, "gap_ev": {"r2scan": 3.593, "hse06": 4.798, "dielectric_dependent_pbe0": 6.965, "dielectric_dependent_pbe0_with_vibrations": 6.63}, "cations": {"Ga": {"anions_around": 4.357, "median_bond_angstrom": 1.873}, "P": {"anions_around": 4.0, "median_bond_angstrom": 1.534}}, "largest_force_left_ev_angstrom": 0.041, "structure_from_learned_potential": {"lattice_angstrom": [[11.761, 0.0, 0.0], [0.0, 11.761, 0.0], [0.0, 0.0, 11.761]], "sites_fractional": [["O", 0.6509, 0.1943, 0.7263], ["O", 0.9564, 0.679, 0.2751], ["O", 0.0097, 0.8603, 0.3683], ["O", 0.2346, 0.6812, 0.6523], ["Ga", 0.7603, 0.4859, 0.4029], ["Ga", 0.595, 0.0746, 0.8215], ["Ga", 0.9409, 0.4469, 0.7596], ["Ga", 0.4336, 0.0469, 0.9985], ["O", 0.6327, 0.1607, 0.9515], ["O", 0.6889, 0.9772, 0.7423], ["O", 0.0642, 0.3131, 0.4811], ["Ga", 0.1554, 0.2026, 0.5493], ["O", 0.3011, 0.002, 0.5797], ["O", 0.4546, 0.9892, 0.1681], ["O", 0.9117, 0.4512, 0.4176], ["P", 0.0836, 0.9959, 0.8807], ["Ga", 0.2257, 0.5342, 0.1117], ["O", 0.2097, 0.5506, 0.2653], ["O", 0.6224, 0.8521, 0.5776], ["Ga", 0.4039, 0.5678, 0.9574], ["O", 0.052, 0.349, 0.2336], ["Ga", 0.6854, 0.7452, 0.2932], ["O", 0.7686, 0.7109, 0.9077], ["Ga", 0.659, 0.6962, 0.0182], ["O", 0.3706, 0.5974, 0.3963], ["O", 0.5649, 0.6801, 0.3822], ["Ga", 0.8582, 0.6198, 0.1639], ["O", 0.2823, 0.6622, 0.0431], ["O", 0.4115, 0.7597, 0.2596], ["O", 0.6722, 0.5342, 0.7643], ["O", 0.7029, 0.5349, 0.5437], ["O", 0.0873, 0.1155, 0.9296], ["O", 0.0244, 0.5367, 0.652], ["Ga", 0.7545, 0.1429, 0.4238], ["O", 0.5644, 0.3396, 0.139], ["O", 0.016, 0.3213, 0.7874], ["O", 0.3434, 0.5907, 0.8133], ["O", 0.8146, 0.4063, 0.6694], ["O", 0.9659, 0.98, 0.8214], ["Ga", 0.9639, 0.3094, 0.3554], ["P", 0.603, 0.2471, 0.6206], ["P", 0.7011, 0.4677, 0.6563], ["O", 0.502, 0.4369, 0.9228], ["P", 0.4611, 0.6526, 0.3116], ["O", 0.6824, 0.2443, 0.5185], ["O", 0.2468, 0.9556, 0.3755], ["O", 0.9803, 0.3056, 0.0395], ["O", 0.6394, 0.8941, 0.3326], ["P", 0.2347, 0.5997, 0.3805], ["O", 0.9852, 0.6781, 0.486], ["P", 0.0025, 0.3998, 0.1223], ["Ga", 0.48, 0.8273, 0.878], ["P", 0.7469, 0.22, 0.9725], ["O", 0.4405, 0.0273, 0.4199], ["O", 0.1823, 0.5278, 0.4738], ["O", 0.6378, 0.1311, 0.308], ["O", 0.3876, 0.1879, 0.0287], ["Ga", 0.3658, 0.1501, 0.6883], ["Ga", 0.9851, 0.2297, 0.9032], ["O", 0.1998, 0.7225, 0.3957], ["P", 0.2847, 0.7004, 0.7724], ["Ga", 0.0387, 0.4664, 0.5122], ["O", 0.8443, 0.1579, 0.9138], ["Ga", 0.6538, 0.4616, 0.9086], ["O", 0.8872, 0.5331, 0.8785], ["O", 0.5098, 0.6981, 0.9733], ["O", 0.0879, 0.4837, 0.07], ["P", 0.3144, 0.038, 0.4498], ["O", 0.243, 0.2329, 0.6708], ["O", 0.8136, 0.7766, 0.4019], ["O", 0.3419, 0.4497, 0.0543], ["Ga", 0.3609, 0.8663, 0.1559], ["Ga", 0.538, 0.0117, 0.2971], ["O", 0.7468, 0.3412, 0.9209], ["O", 0.8923, 0.4642, 0.1535], ["Ga", 0.4461, 0.3278, 0.0331], ["O", 0.4826, 0.2096, 0.5939], ["O", 0.3487, 0.888, 0.997], ["O", 0.3712, 0.7984, 0.7683], ["Ga", 0.621, 0.4809, 0.19], ["Ga", 0.9296, 0.8532, 0.7443], ["P", 0.6735, 0.8559, 0.699], ["Ga", 0.2084, 0.7999, 0.9945], ["Ga", 0.6801, 0.2556, 0.2233], ["Ga", 0.0808, 0.6852, 0.6214], ["O", 0.9353, 0.6715, 0.0338], ["O", 0.5974, 0.3816, 0.6452], ["O", 0.6006, 0.7848, 0.7768], ["O", 0.1857, 0.7338, 0.8504], ["Ga", 0.7208, 0.9001, 0.4691], ["O", 0.206, 0.8445, 0.1679], ["O", 0.2684, 0.1584, 0.4371], ["Ga", 0.1452, 0.9719, 0.6382], ["O", 0.5481, 0.9568, 0.9356], ["O", 0.7396, 0.5884, 0.2794], ["O", 0.963, 0.722, 0.8254], ["O", 0.6756, 0.3898, 0.3117], ["Ga", 0.1555, 0.8495, 0.3123], ["O", 0.7684, 0.2227, 0.1013], ["O", 0.6791, 0.5402, 0.0496], ["O", 0.7971, 0.8106, 0.6796], ["O", 0.0958, 0.9082, 0.9758], ["P", 0.9439, 0.7483, 0.384], ["O", 0.4375, 0.0865, 0.8058], ["O", 0.068, 0.0771, 0.564], ["P", 0.889, 0.6596, 0.9125], ["O", 0.8426, 0.2236, 0.3273], ["O", 0.1791, 0.9817, 0.7912], ["O", 0.489, 0.5665, 0.2182], ["O", 0.0512, 0.8382, 0.6422], ["O", 0.7333, 0.7509, 0.1438], ["O", 0.8046, 0.0202, 0.4933]]}, "structure_after_r2scan": {"lattice_angstrom": [[11.678, -0.05, 0.044], [-0.05, 12.006, 0.234], [0.044, 0.234, 11.554]], "sites_fractional": [["O", 0.6526, 0.2051, 0.7391], ["O", 0.9593, 0.6777, 0.2702], ["O", 0.0111, 0.8557, 0.3604], ["O", 0.2242, 0.6812, 0.6557], ["Ga", 0.768, 0.4903, 0.4019], ["Ga", 0.5951, 0.0736, 0.8149], ["Ga", 0.9426, 0.4366, 0.7593], ["Ga", 0.4654, 0.078, 0.0013], ["O", 0.6237, 0.1517, 0.9597], ["O", 0.6698, 0.9892, 0.7109], ["O", 0.0685, 0.3151, 0.481], ["Ga", 0.1601, 0.2052, 0.5486], ["O", 0.3136, 0.0186, 0.5989], ["O", 0.4657, 0.9962, 0.1584], ["O", 0.919, 0.4537, 0.4166], ["P", 0.0733, 0.9867, 0.8901], ["Ga", 0.2172, 0.5312, 0.1155], ["O", 0.1961, 0.5478, 0.2698], ["O", 0.6181, 0.8479, 0.5651], ["Ga", 0.4034, 0.5736, 0.9648], ["O", 0.0506, 0.3457, 0.2293], ["Ga", 0.6893, 0.7462, 0.2823], ["O", 0.7717, 0.703, 0.8912], ["Ga", 0.661, 0.6944, 0.0061], ["O", 0.3736, 0.5947, 0.3841], ["O", 0.5692, 0.6808, 0.3763], ["Ga", 0.8629, 0.6211, 0.1558], ["O", 0.2739, 0.6611, 0.0527], ["O", 0.419, 0.7638, 0.2502], ["O", 0.6682, 0.5259, 0.761], ["O", 0.7105, 0.5387, 0.5421], ["O", 0.0716, 0.1018, 0.9413], ["O", 0.0243, 0.53, 0.6528], ["Ga", 0.7602, 0.1358, 0.4285], ["O", 0.5681, 0.347, 0.1466], ["O", 0.0131, 0.3104, 0.7887], ["O", 0.3369, 0.5949, 0.8206], ["O", 0.8135, 0.4012, 0.6711], ["O", 0.9546, 0.9672, 0.8323], ["Ga", 0.9639, 0.3137, 0.3586], ["P", 0.6114, 0.2467, 0.6222], ["P", 0.7025, 0.4647, 0.6533], ["O", 0.4992, 0.4453, 0.9288], ["P", 0.4662, 0.6565, 0.3023], ["O", 0.7004, 0.2358, 0.5275], ["O", 0.226, 0.9431, 0.431], ["O", 0.9661, 0.306, 0.0382], ["O", 0.6445, 0.8942, 0.3192], ["P", 0.2363, 0.5979, 0.38], ["O", 0.9843, 0.678, 0.4874], ["P", 0.9984, 0.3975, 0.1172], ["Ga", 0.4687, 0.834, 0.881], ["P", 0.7374, 0.2147, 0.9822], ["O", 0.4305, 0.0098, 0.4101], ["O", 0.1924, 0.5254, 0.4812], ["O", 0.6336, 0.1335, 0.3208], ["O", 0.3928, 0.1999, 0.0436], ["Ga", 0.3679, 0.1564, 0.6891], ["Ga", 0.9783, 0.2204, 0.9094], ["O", 0.2047, 0.718, 0.3929], ["P", 0.2786, 0.7019, 0.7744], ["Ga", 0.0475, 0.4652, 0.5131], ["O", 0.8333, 0.1543, 0.9211], ["Ga", 0.6529, 0.4599, 0.9117], ["O", 0.8864, 0.5252, 0.8737], ["O", 0.5092, 0.6998, 0.9718], ["O", 0.0877, 0.4749, 0.0569], ["P", 0.3134, 0.0346, 0.461], ["O", 0.2527, 0.247, 0.6623], ["O", 0.8144, 0.7724, 0.3939], ["O", 0.3417, 0.4562, 0.0678], ["Ga", 0.3694, 0.8755, 0.147], ["Ga", 0.5428, 0.0118, 0.2947], ["O", 0.7347, 0.334, 0.929], ["O", 0.8929, 0.4663, 0.1513], ["Ga", 0.4434, 0.3396, 0.0453], ["O", 0.4943, 0.2022, 0.5908], ["O", 0.3477, 0.8721, 0.9903], ["O", 0.3667, 0.7977, 0.7631], ["Ga", 0.6268, 0.4851, 0.1919], ["Ga", 0.9279, 0.8556, 0.7372], ["P", 0.6649, 0.8643, 0.6881], ["Ga", 0.2068, 0.7948, 0.9985], ["Ga", 0.6803, 0.2626, 0.2379], ["Ga", 0.0676, 0.6847, 0.6346], ["O", 0.9409, 0.6673, 0.0174], ["O", 0.6005, 0.3793, 0.6313], ["O", 0.5969, 0.7992, 0.7789], ["O", 0.1796, 0.7351, 0.8537], ["Ga", 0.7267, 0.893, 0.458], ["O", 0.2164, 0.8658, 0.178], ["O", 0.2693, 0.1508, 0.4314], ["Ga", 0.1465, 0.9717, 0.64], ["O", 0.546, 0.9602, 0.9313], ["O", 0.744, 0.5896, 0.2739], ["O", 0.9608, 0.7091, 0.797], ["O", 0.6779, 0.3945, 0.3207], ["Ga", 0.1649, 0.854, 0.3231], ["O", 0.7569, 0.2114, 0.1122], ["O", 0.6849, 0.5417, 0.0448], ["O", 0.7915, 0.8259, 0.6747], ["O", 0.0896, 0.8973, 0.9861], ["P", 0.9467, 0.7451, 0.3787], ["O", 0.4386, 0.1071, 0.8179], ["O", 0.0702, 0.0844, 0.5762], ["P", 0.8906, 0.65, 0.8971], ["O", 0.8411, 0.2295, 0.3309], ["O", 0.1695, 0.981, 0.7983], ["O", 0.4982, 0.5765, 0.2077], ["O", 0.0513, 0.8423, 0.6367], ["O", 0.7386, 0.7488, 0.1302], ["O", 0.8144, 0.0086, 0.483]]}, "run_times": ["r²SCAN and HSE06 on the channel's crystal in our DFT code (8 atoms): 26 s on 16 vCPUs (Intel Xeon).", "melt, quench and vibrations of the glass with PET-MAD, 6 runs (112 atoms): 981 to 3,037 s each on 4 vCPUs (AMD EPYC, Intel Xeon).", "r²SCAN relaxation of the glass in our DFT code, 6 runs (112 atoms): 212 to 988 s each on 16 vCPUs (AMD EPYC, Intel Xeon).", "levels of the glass in our DFT code, once with HSE06 and twice with dielectric-dependent PBE0, 6 runs (112 atoms): 324 to 990 s each on 16 vCPUs (AMD EPYC, Intel Xeon).", "melt and quench of the insulator on the channel with PET-MAD, 10 runs (233 atoms): 658 to 1,664 s each on 16 vCPUs (AMD EPYC, Intel Xeon).", "r²SCAN relaxation of the stack in our DFT code, 10 runs (233 atoms): 128 to 502 s each on 16 vCPUs (AMD EPYC, Intel Xeon)."]}